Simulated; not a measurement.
{"material": "amorphous SiO₂/largely crystalline HfO₂ with an oxide layer of 75% Sr and 25% La", "family": "dipole layers between amorphous silica and largely crystalline hafnia", "design": {"dopant": "La", "codopant": "Sr", "share": 75}, "added_cations_1e14_per_cm2": {"La": 1.81, "Sr": 5.44}, "method": "Learned potentials made this structure. NEP89 quenched the two films, and PET-MAD relaxed them, and then, with every mass set to 25 u, melted the middle of the stack at 5000 K, held it at 3200 K for 4.5 ps, cooled it to 1400 K in 9 ps and then to 100 K, and relaxed it. r²SCAN at 500 eV (PAW, Γ point, dipole correction) then relaxed it for up to 12 steps, towards 0.12 eV/Å. Atoms tagged 0 stayed where the potentials put them, and those tagged 2 moved as one body. The undoped stacks' and crystalline oxides' values were calculated beforehand in the DFT code, with the same PAW files. A threshold shift is the vacuum step of a blank, which is the same stack with a layer of HfO₂, less this stack's.", "check_against_measurements": "This method missed its check: for six elements, differences between mean shifts were 0.32 V off, where 0.25 was allowed and predicting no change gives 0.44. That supports a large change's direction, and not its size. The other quantities are unchecked. Measured with Sr alone, in other stacks: the most negative of five caps of unknown dose (Kirsch et al., Applied Physics Letters, 2008), whose shifts were 0.25 to 0.6 V in size (Sivasubramani et al., VLSI Symposium 2007).", "limits": "There is no silicon channel, gate metal or fixed charge, and the layer was put at the interface by hand. The potentials have no explicit long-range electrostatics. PET-MAD's energies favour large dipoles more than r²SCAN's do, so it probably exaggerates differences between layers. The slab's free faces can set its gap. The melt's height is fixed by an assumed volume for each oxide, which the added thickness mostly repeats.", "note": "This is one small glass. Its step scatters from glass to glass by 0.6 to 1.2 V, depending on the layer, so only the mean of many is a prediction. A state's shares are as the DFT code divides it among the atoms, and another division would give other shares.", "zero_of_the_shifts": "The blank only adds HfO₂ to HfO₂, which should shift nothing, yet its vacuum step lies 0.26 ± 0.05 V from that of the stack with no layer, for an unknown cause. So the zero of these shifts is unsure by about that much, and those from the blank were mostly more negative than the measured ones.", "threshold_shift_of_all_cells_V": {"mean": -1.017, "standard_error": 0.077, "cells": 128, "mean_from_the_stack_with_no_layer": -0.752}, "r2SCAN": {"vacuum_step_hafnia_less_silica_eV": 1.642, "slab_gap_eV": 2.592, "highest_filled_state_shares": {"O": 0.95, "Si": 0.0, "Hf": 0.05, "Sr": 0.0, "La": 0.0}, "lowest_empty_state_shares": {"O": 0.66, "Si": 0.31, "Hf": 0.0, "Sr": 0.03, "La": 0.0}, "threshold_shift_V": -3.059, "largest_force_left_eV_per_angstrom": 0.081, "dopants": {"La": {"effective_coordination_number": 5.51, "oxygen_bond_angstrom": 2.448, "share_of_its_oxygens_on_Si": 0.5, "share_of_its_oxygens_on_Hf": 0.5}, "Sr": {"effective_coordination_number": 5.58, "oxygen_bond_angstrom": 2.492, "share_of_its_oxygens_on_Si": 0.62, "share_of_its_oxygens_on_Hf": 0.38}}, "Si_O_Si_bridges": 42, "oxygens_on_one_Si": 12, "O_O_bonds": 0}, "structure_from_the_learned_potentials": {"cell_angstrom": [10.5, 10.5, 29.0], "elements": "O O O O O O Si O O O O O Si Si O O Si O O Si O O Si Si O O O Si O Si Si O O O O O Si O O O Si O O Si Si Si O Si Si Si Si Si O O Si Si O O O O O Si O O Si O O O O O O O Hf O Hf Hf O Hf Hf Hf O Hf O O O O O O O Hf Hf O Hf Hf O O O O Hf O O O Hf O O O O Hf O O O O O Hf O O O Hf Hf Hf O Hf O O O Hf Hf O O O O O O O O O O Hf Hf O O O Hf O Sr Sr Sr O O O O O O O La Sr Sr O O Sr La", "tags": "11011101000011110100001111110101011001101010001011111001111110011000000121112121222212212121211121221121211211122111211112222122112212222121112211111111111111111", "positions_angstrom": [[10.436, 10.219, 13.87], [4.074, 8.081, 13.336], [5.738, 10.232, 6.265], [6.43, 6.698, 13.812], [0.451, 4.461, 13.528], [4.674, 2.672, 9.364], [6.43, 6.566, 7.493], [10.455, 2.675, 15.389], [1.25, 0.537, 7.378], [0.655, 1.933, 5.258], [3.642, 8.702, 6.703], [6.142, 5.999, 9.015], [3.584, 4.865, 15.107], [4.852, 6.382, 9.964], [10.058, 1.379, 9.1], [4.431, 0.501, 10.74], [0.728, 7.141, 7.894], [2.221, 1.806, 9.506], [9.621, 7.134, 5.348], [8.644, 1.46, 8.232], [10.139, 5.967, 7.652], [3.02, 0.403, 5.585], [4.927, 3.649, 10.647], [9.425, 9.03, 13.304], [6.342, 9.144, 15.209], [6.905, 1.564, 11.412], [10.22, 6.028, 11.348], [1.046, 3.2, 14.357], [0.461, 9.756, 5.152], [4.988, 6.737, 13.09], [0.999, 1.764, 8.415], [4.034, 4.969, 10.336], [2.16, 6.698, 7.242], [0.806, 7.496, 9.484], [8.984, 3.289, 11.337], [4.944, 6.432, 6.779], [1.363, 0.512, 5.762], [7.728, 2.483, 9.08], [8.006, 9.912, 13.212], [7.773, 0.113, 8.006], [3.827, 1.285, 9.433], [8.379, 9.39, 5.836], [2.286, 0.465, 15.242], [7.14, 9.61, 6.893], [4.124, 10.233, 6.643], [3.674, 7.267, 7.414], [6.5, 4.052, 10.808], [10.28, 2.947, 6.242], [0.441, 7.43, 11.086], [6.788, 10.361, 14.274], [2.475, 8.404, 13.055], [7.62, 2.858, 10.64], [1.2, 1.905, 13.24], [0.056, 8.493, 7.299], [9.87, 8.713, 5.846], [5.36, 1.227, 11.893], [9.985, 8.599, 11.803], [1.931, 7.547, 11.774], [4.601, 2.72, 11.974], [8.512, 5.769, 16.107], [9.091, 7.752, 14.221], [9.252, 5.818, 6.295], [8.962, 2.128, 6.781], [5.29, 6.842, 11.447], [1.493, 0.347, 13.865], [9.746, 4.379, 5.652], [3.961, 7.389, 9.009], [6.796, 8.162, 7.556], [7.65, 5.815, 6.701], [4.055, 0.388, 8.136], [0.745, 3.134, 7.558], [2.326, 10.015, 12.724], [5.176, 6.727, 22.317], [8.676, 6.981, 20.142], [5.219, 0.472, 18.701], [8.79, 5.843, 18.444], [5.175, 2.843, 23.791], [6.975, 8.392, 19.688], [3.425, 4.139, 23.421], [8.605, 0.484, 18.669], [1.676, 2.844, 23.793], [6.926, 9.39, 23.418], [10.426, 0.36, 22.032], [6.925, 2.889, 21.836], [4.073, 5.482, 13.601], [5.178, 8.095, 23.788], [5.175, 0.035, 23.843], [3.802, 1.86, 18.023], [3.423, 2.888, 21.836], [1.671, 5.724, 18.639], [3.425, 9.39, 23.418], [8.66, 9.538, 20.131], [6.923, 4.139, 23.421], [10.405, 3.111, 19.674], [1.639, 1.82, 20.04], [9.863, 1.998, 18.036], [3.425, 0.361, 22.029], [5.461, 6.752, 16.564], [8.673, 6.725, 22.319], [10.429, 8.14, 21.832], [1.701, 9.481, 19.687], [8.648, 1.766, 20.254], [10.426, 9.387, 23.42], [1.609, 4.299, 20.035], [3.426, 5.612, 22.031], [10.462, 4.599, 18.04], [6.89, 9.917, 18.236], [1.675, 6.725, 22.316], [3.804, 9.702, 17.968], [7.962, 3.752, 14.086], [6.924, 1.956, 18.166], [8.676, 8.094, 23.79], [8.675, 0.036, 23.848], [6.911, 3.277, 19.736], [5.132, 4.232, 19.842], [5.166, 1.754, 20.246], [10.426, 2.887, 21.838], [7.161, 7.312, 15.884], [10.454, 8.501, 19.635], [3.361, 3.054, 19.673], [7.235, 1.178, 15.07], [5.176, 1.476, 22.318], [3.426, 8.139, 21.834], [1.675, 5.285, 23.844], [5.175, 5.285, 23.845], [4.989, 5.625, 18.257], [1.675, 1.475, 22.32], [8.677, 2.845, 23.793], [4.826, 4.212, 15.878], [5.37, 6.941, 19.854], [8.672, 5.285, 23.847], [6.924, 5.611, 22.031], [1.654, 6.993, 20.22], [6.929, 8.14, 21.833], [1.675, 8.094, 23.787], [6.928, 0.363, 22.03], [1.676, 0.035, 23.846], [3.408, 8.469, 19.674], [10.424, 4.139, 23.422], [10.07, 9.776, 18.056], [5.186, 9.508, 20.121], [6.969, 4.755, 18.128], [8.677, 1.477, 22.321], [10.423, 5.612, 22.033], [3.635, 8.251, 16.035], [0.914, 3.997, 11.245], [4.38, 1.929, 15.609], [3.294, 7.045, 18.237], [2.611, 3.508, 14.757], [1.685, 8.129, 14.397], [7.637, 7.511, 17.872], [0.076, 7.082, 18.107], [5.496, 0.408, 13.28], [8.701, 4.3, 19.885], [8.405, 5.462, 12.957], [1.558, 0.601, 17.756], [0.342, 6.496, 15.503], [3.279, 4.511, 18.198], [2.625, 5.903, 15.852], [9.014, 1.772, 13.324], [8.258, 3.288, 16.31]]}, "structure_after_r2SCAN": {"cell_angstrom": [10.5, 10.5, 29.0], "elements": "O O O O O O Si O O O O O Si Si O O Si O O Si O O Si Si O O O Si O Si Si O O O O O Si O O O Si O O Si Si Si O Si Si Si Si Si O O Si Si O O O O O Si O O Si O O O O O O O Hf O Hf Hf O Hf Hf Hf O Hf O O O O O O O Hf Hf O Hf Hf O O O O Hf O O O Hf O O O O Hf O O O O O Hf O O O Hf Hf Hf O Hf O O O Hf Hf O O O O O O O O O O Hf Hf O O O Hf O Sr Sr Sr O O O O O O O La Sr Sr O O Sr La", "tags": "11011101000011110100001111110101011001101010001011111001111110011000000121112121222212212121211121221121211211122111211112222122112212222121112211111111111111111", "positions_angstrom": [[10.45, 10.331, 13.696], [4.07, 8.169, 13.225], [5.738, 10.232, 6.265], [6.422, 6.784, 13.691], [0.423, 4.547, 13.431], [4.646, 2.708, 9.321], [6.43, 6.566, 7.493], [10.47, 2.68, 15.206], [1.25, 0.537, 7.378], [0.655, 1.933, 5.258], [3.642, 8.702, 6.703], [6.142, 5.999, 9.015], [3.571, 4.94, 14.932], [4.848, 6.388, 9.949], [10.057, 1.366, 9.081], [4.454, 0.52, 10.698], [0.728, 7.141, 7.894], [2.223, 1.808, 9.483], [9.621, 7.134, 5.348], [8.644, 1.46, 8.232], [10.139, 5.967, 7.652], [3.02, 0.403, 5.585], [4.914, 3.674, 10.614], [9.44, 9.14, 13.15], [6.364, 9.205, 15.065], [6.903, 1.612, 11.335], [10.177, 6.107, 11.263], [1.051, 3.267, 14.208], [0.461, 9.756, 5.152], [4.98, 6.821, 12.994], [0.999, 1.764, 8.415], [4.019, 4.993, 10.309], [2.16, 6.698, 7.242], [0.85, 7.519, 9.447], [8.998, 3.336, 11.218], [4.944, 6.432, 6.779], [1.363, 0.512, 5.762], [7.717, 2.51, 9.019], [8.012, 9.995, 13.047], [7.773, 0.113, 8.006], [3.831, 1.308, 9.421], [8.379, 9.39, 5.836], [2.332, 0.599, 15.013], [7.14, 9.61, 6.893], [4.124, 10.233, 6.643], [3.674, 7.267, 7.414], [6.48, 4.087, 10.74], [10.28, 2.947, 6.242], [0.434, 7.487, 11.039], [6.83, 10.424, 14.16], [2.474, 8.501, 12.945], [7.613, 2.913, 10.581], [1.205, 2.012, 13.028], [0.056, 8.493, 7.299], [9.87, 8.713, 5.846], [5.372, 1.265, 11.841], [10.003, 8.71, 11.65], [1.921, 7.566, 11.722], [4.596, 2.743, 11.928], [8.508, 5.846, 15.804], [9.123, 7.865, 14.06], [9.252, 5.818, 6.295], [8.962, 2.128, 6.781], [5.306, 6.926, 11.369], [1.507, 0.457, 13.662], [9.746, 4.379, 5.652], [3.961, 7.389, 9.009], [6.796, 8.162, 7.556], [7.65, 5.815, 6.701], [4.055, 0.388, 8.136], [0.745, 3.134, 7.558], [2.312, 10.089, 12.52], [5.172, 6.842, 22.08], [8.686, 7.093, 19.92], [5.216, 0.568, 18.488], [8.792, 5.934, 18.274], [5.171, 2.958, 23.553], [6.964, 8.506, 19.483], [3.421, 4.254, 23.183], [8.597, 0.566, 18.435], [1.672, 2.958, 23.555], [6.923, 9.505, 23.18], [10.422, 0.475, 21.794], [6.922, 3.004, 21.598], [4.056, 5.552, 13.42], [5.174, 8.21, 23.551], [5.171, 0.15, 23.605], [3.8, 1.964, 17.806], [3.42, 3.003, 21.598], [1.669, 5.818, 18.428], [3.422, 9.504, 23.18], [8.657, 9.647, 19.895], [6.919, 4.254, 23.183], [10.405, 3.204, 19.454], [1.63, 1.928, 19.783], [9.851, 2.095, 17.808], [3.422, 0.476, 21.791], [5.443, 6.827, 16.357], [8.67, 6.84, 22.081], [10.425, 8.254, 21.594], [1.694, 9.593, 19.441], [8.636, 1.869, 20.007], [10.422, 9.502, 23.182], [1.597, 4.406, 19.812], [3.423, 5.727, 21.794], [10.445, 4.692, 17.803], [6.879, 10.007, 18.008], [1.671, 6.84, 22.078], [3.802, 9.808, 17.746], [7.911, 3.76, 13.935], [6.92, 2.059, 17.921], [8.672, 8.209, 23.552], [8.671, 0.151, 23.61], [6.905, 3.373, 19.518], [5.132, 4.341, 19.618], [5.177, 1.874, 20.004], [10.423, 3.002, 21.601], [7.153, 7.388, 15.734], [10.453, 8.607, 19.411], [3.357, 3.158, 19.447], [7.299, 1.223, 14.954], [5.173, 1.591, 22.08], [3.423, 8.253, 21.596], [1.671, 5.4, 23.606], [5.171, 5.4, 23.607], [4.982, 5.722, 18.065], [1.672, 1.59, 22.082], [8.673, 2.959, 23.555], [4.821, 4.294, 15.68], [5.369, 7.055, 19.632], [8.668, 5.4, 23.609], [6.92, 5.726, 21.793], [1.647, 7.114, 19.978], [6.925, 8.255, 21.595], [1.671, 8.208, 23.55], [6.924, 0.478, 21.792], [1.673, 0.149, 23.608], [3.396, 8.576, 19.458], [10.421, 4.254, 23.184], [10.058, 9.863, 17.807], [5.178, 9.623, 19.904], [6.981, 4.857, 17.909], [8.674, 1.591, 22.084], [10.419, 5.726, 21.795], [3.644, 8.348, 15.884], [0.878, 4.086, 11.182], [4.419, 2.012, 15.452], [3.294, 7.142, 18.024], [2.611, 3.582, 14.58], [1.679, 8.297, 14.291], [7.63, 7.587, 17.678], [0.066, 7.179, 17.884], [5.505, 0.461, 13.219], [8.702, 4.402, 19.673], [8.426, 5.544, 12.991], [1.551, 0.704, 17.531], [0.342, 6.66, 15.405], [3.274, 4.61, 17.978], [2.608, 5.992, 15.645], [9.026, 1.846, 13.214], [8.285, 3.356, 16.196]]}, "run_times": ["melt and quench of 2 cells with the learned potential PET-MAD, 64 runs (161 atoms): 2,054 to 5,359 s each on 4 vCPUs (AMD EPYC, Intel Xeon).", "r²SCAN relaxation, 128 runs (161 atoms): 134 to 1,491 s each on 16 vCPUs (AMD EPYC, Intel Xeon).", "HSE06 single point, 4 runs (161 atoms): 350 to 534 s each on 16 vCPUs (AMD EPYC)."]}